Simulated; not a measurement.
{"formula": "Rb4ScPu3S8", "space_group": "R-3m", "property": "Bader charges", "method": {"name": "r²SCAN+rVV10, with Bader's analysis of the density", "program": "our DFT code", "known_error": "In our tests on over 100 crystals, our DFT code's and VASP's mean charges of an element differed by 0.01 e in the median, and by about 0.3 e at most, in perchlorates, where our DFT code's match a calculation with all the electrons."}, "notes": ["A Bader charge is not an oxidation state: in a salt it's usually smaller, and in an alloy it also counts how the atoms share the space.", "Our own script averages the atoms' charges, and gives any maximum of the density on a bond between two like atoms of a non-metal or metalloid to those atoms.", "The values leave out spin–orbit coupling.", "The remaining notes are on the crystal's structure and ground state.", "A partly filled 5f shell has several states in r²SCAN, and a calculation can end in one that is up to 0.1 eV per atom above the lowest, with another gap and another ranking of the magnetic orders.", "r²SCAN puts the filled 5f levels of plutonium too high and the empty ones too low, so the real gap may be much wider than r²SCAN's.", "With spin–orbit coupling a gap in r²SCAN+rVV10 is usually too narrow, so it needn't be nearer the real one than the gap without.", "r²SCAN+rVV10 can choose the wrong magnetic order, or give one to a crystal that really has none."], "caution": "The crystal's structure or ground state is in some doubt; see the notes after the results.", "structure": {"cell": {"a": 8.153, "c": 22.72}, "sites": [["Rb", "3a", 0, 0, 0], ["Rb", "9e", 0.5, 0, 0], ["Sc", "3b", 0, 0, 0.5], ["Pu", "9d", 0.5, 0, 0.5], ["S", "6c", 0, 0, 0.2328], ["S", "18h", 0.1588, 0.8412, 0.5634]], "relaxed_in": "r²SCAN+rVV10", "starting_structure": "a calculated one from the Alexandria database"}, "values": {"mean_charges_e": {"Rb": 0.79, "Sc": 1.9, "Pu": 1.81, "S": -1.32}, "mean_basin_volumes_Å3": {"Rb": 27.4, "Sc": 10.8, "Pu": 20.7, "S": 31.7}}, "ground_state": {"method": "r²SCAN+rVV10", "program": "our DFT code", "energy_above_hull_meV_per_atom": 7, "magnetic_order": "ferromagnetic", "kind_of_order_is_decided_in_this_method": false}, "notes_on_the_results": {"notes": ["The remaining notes are on the crystal's structure and ground state.", "The ground state's moments on plutonium are the spins alone, without the orbital moments that spin–orbit coupling brings. The real moments on plutonium, and their order, may be quite different, or they may vanish.", "The magnetic order is undecided, since the lowest states are too close to rank with confidence."]}, "run_times": {"this_property": ["Our DFT code, r²SCAN+rVV10 single point with Bader charges (16 atoms, 98 k-points, spin-polarised): 24 s on 16 vCPUs (AMD EPYC)."]}}